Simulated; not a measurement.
{"step": "Ir(acac)2* + H* → Ir(acac)* + Hacac*", "abbreviations": {"Hacac": "acetylacetone (enol), C5H8O2", "acac": "acetylacetonate, C5H7O2"}, "face": "Ir(111)", "about": "Part of a network of reactions for the thermal atomic layer deposition of Ir on itself. The slab was cut from the crystal at rev-vdW-DF2's lattice (a = 3.859 Å), and is 11.1 Å thick, with its lowest 67% of atoms held. In rev-vdW-DF2's tests of this slab with Cl, CO and an adatom, a finer k-mesh than the energies' moved an energy of adsorption by up to 0.02 eV (1.0%), a wider cell (where the site was the same) by 0.05 eV (2.3%), and more held layers by 0.06 eV (2.9%), where the percentages are of those energies' mean size.", "method": "Plane-wave PAW DFT in our DFT code. rev-vdW-DF2 made the structures and vibrations, from starts that learned potentials proposed, and r²SCAN+rVV10, optB88-vdW and RPBE are single points on those structures. optB88-vdW is close kin to rev-vdW-DF2, so their agreement shows little, and RPBE has no dispersion, so it binds large fragments too weakly. A star marks what is adsorbed. Each fragment is alone in its cell on a clean face, where a film that grows is crowded and rough. Energies are electronic, with no zero-point energy unless they say so. The slab is Ir150, with its lowest 100 atoms held, in a cell of 1.61 nm² by 30 Å, with a dipole correction. Its k-mesh is 2×2 shifted for structures and 3×3 shifted for energies, which are extrapolated from a Gaussian smearing of 0.2 eV. Each energy had a search for lower electronic states. rev-vdW-DF2's also tested for a magnet, and the other methods have spin only where it found one. Wavenumbers are with the slab held still, so by the reduced mass the stretch of a bond to one of its atoms is too low, by up to about half where that atom is much the lighter. Reactants and products are each at their lowest found, and apart, from runs that aren't among those timed here. Atoms count as bonded within 1.22 times the sum of their covalent radii plus 0.1 Å, and hollows of different stacking aren't told apart.", "search": "The learned potential PET-MAD began 64 scans, and refined the lowest, which it also tried at 24 other places. Another learned potential climbed from 32 copies of the lowest tops. DFT tried 1 of the lowest paths, and a lower one may exist. Moves between sites and conformers are taken to be faster than the step. One calculator jumped between all these structures, which is the likely cause of any warning on its trajectory's energy.", "known_errors": ["Against 15 barriers of small molecules on Ru, Rh, Ir and NiAl, derived from measurements (three are those of functionals that match molecular beams, one of them RPBE), the mean absolute error was 0.41 eV (46% of the mean size) in rev-vdW-DF2, 0.50 (55%) in r²SCAN+rVV10, 0.35 (39%) in optB88-vdW and 0.16 (18%) in RPBE. On average rev-vdW-DF2 put the 7 from the gas 0.56 eV (77%) too low, the 5 splittings on the surface 0.29 eV (31%) too low and the 3 recombinations 0.28 eV (22%) too high. In rev-vdW-DF2, 29 differences between them of over 0.2 eV (0.87 on average) were 58% off, and 86% had the right sign. So rev-vdW-DF2 missed our pass mark (0.2 eV and 25%, with differences under 50% off and 85% right in sign). RPBE met it. Trends between faces are barely tested. No measured case had a halogen, a precursor or a large ligand, or was on Mo or a silicide.", "In all 26 whole reactions that were checked against tabulated enthalpies (of metal halides, carbonyls and RuO₄), all four methods put the way from the gaseous precursor to the film too far uphill, by a mean 1.6 to 1.9 eV a molecule (47% to 57% of the mean size). Their spread doesn't show this error, and how it's shared among the steps is unknown.", "A random 162 steps were searched again on PET-MAD alone, about three times as hard and from another seed. In rev-vdW-DF2 its top was over 0.1 eV lower (about 14% of a typical barrier) in 24, and that much higher in 11. Only 10 of the lower ones were converged saddles that lead to the products, and those were at most 0.5 eV lower.", "As a test of the program alone, VASP made r²SCAN+rVV10 single points on the same structures for 1099 steps of smaller fragments without spin. Its barriers differed from our DFT code's by a mean 0.004 eV (0.6% of their mean size), and by at most 0.03."], "outcome": "The top is a saddle that was converged on DFT's forces, with a negative curvature along its mode. DFT relaxations from its two sides gave the structures before and after it. Those could stop at 0.05 eV/Å, so either may be a shelf and no true minimum. It's the highest point of a path of several stages, not all of which DFT followed.", "top_above_the_reactants_eV": {"rev-vdW-DF2": 0.94, "r²SCAN+rVV10": 1.1, "optB88-vdW": 1.07, "RPBE": 0.92, "range": "0.18 eV, 18% of their mean size (0.16 eV without RPBE)"}, "reaction_energy_eV": {"rev-vdW-DF2": -0.06, "r²SCAN+rVV10": -0.02, "optB88-vdW": 0.15, "RPBE": -0.24, "range": "0.39 eV, 332% of their mean size (0.21 eV without RPBE)", "signs": "differ"}, "rates": {"about": "By transition-state theory, at kT/h over the highest in free energy of the top and the two sides, with no tunnelling, diffusion or count of equivalent paths. Where two fragments meet, a constant is per site, and is to be multiplied by both coverages. The adsorbate's atoms vibrate harmonically on a rigid slab, with imaginary modes and those under 50 cm⁻¹ raised to that, which understates the entropy of what is loosely bound.", "°C": [200, 300, 400], "forward": {"rev-vdW-DF2_zero_point_change_to_the_top_eV": 0.01, "rev-vdW-DF2_prefactor_over_the_top_at_300_°C_per_s": "4.1e+12", "log10_rate_constant_per_s": {"rev-vdW-DF2": [2.4, 4.3, 5.5], "r²SCAN+rVV10": [0.8, 2.9, 4.4], "optB88-vdW": [1.1, 3.2, 4.6], "RPBE": [2.7, 4.4, 5.7], "range": [1.9, 1.5, 1.3], "range_without_RPBE": [1.6, 1.4, 1.1]}}, "backward": {"rev-vdW-DF2_zero_point_change_to_the_top_eV": -0.04, "rev-vdW-DF2_prefactor_over_the_top_at_300_°C_per_s": "4.5e+12", "log10_rate_constant_per_s": {"rev-vdW-DF2": [2.3, 4.1, 5.4], "r²SCAN+rVV10": [1.1, 3.1, 4.6], "optB88-vdW": [3.2, 4.9, 6.1], "RPBE": [0.6, 2.7, 4.2], "range": [2.6, 2.2, 1.9], "range_without_RPBE": [2.1, 1.8, 1.5]}}}, "in_rev-vdW-DF2": {"apart": {"Ir(acac)2*": "Ir to 1 Ir; C to 1 Ir (×2)", "H*": "H to 1 Ir", "Ir(acac)*": "Ir to 3 Ir; C to 1 Ir; O to 1 Ir", "Hacac*": "O to 1 Ir (×2); C to 1 Ir (×2)"}, "along_the_path": {"before": {"eV_against_the_top_on_the_structures_mesh": -0.45, "parting_Ir1–O29_Å": 2.04, "forming_O21–H30_Å": 1.0, "bonded": "Ir to 3 Ir; C to 1 Ir (×3)"}, "top": {"eV_against_the_top_on_the_structures_mesh": 0.0, "parting_Ir1–O29_Å": 2.69, "forming_O21–H30_Å": 1.0, "bonded": "Ir to 3 Ir; C to 1 Ir (×4); O to 1 Ir"}, "after": {"eV_against_the_top_on_the_structures_mesh": -0.01, "parting_Ir1–O29_Å": 2.98, "forming_O21–H30_Å": 1.0, "bonded": "Ir to 3 Ir; C to 1 Ir (×4); O to 1 Ir"}}, "at_the_top": {"bonds_to_the_slab_Å": {"Ir1–Ir(s)": [2.54, 2.58, 2.58], "C8–Ir(s)": [2.26], "C20–Ir(s)": [2.2], "C22–Ir(s)": [2.18], "C24–Ir(s)": [2.31], "O29–Ir(s)": [2.18]}, "own_bonds_Å": {"C2–C6": 1.5, "Ir1–O7": 2.1, "C6–O7": 1.26, "C6–C8": 1.48, "C8–C10": 1.47, "C10–C11": 1.5, "Ir1–O15": 2.04, "C10–O15": 1.27, "C16–C20": 1.53, "C20–O21": 1.39, "C20–C22": 1.52, "C22–C24": 1.45, "C24–C25": 1.52, "C24–O29": 1.35}, "bader_charge_e": -0.18, "bader_charges_e": {"Ir1": 0.51, "C2": 0.01, "C6": 0.8, "O7": -1.04, "C8": -0.1, "C10": 0.77, "C11": 0.01, "O15": -1.03, "C16": 0.03, "C20": 0.47, "O21": -1.05, "C22": -0.1, "C24": 0.56, "C25": 0.02, "O29": -0.99}, "work_function_eV": {"clean": 5.75, "with_it": 4.56}, "d_band_centre_of_the_bonded_atoms_when_clean_eV": -2.13, "largest_move_of_a_slab_atom_Å": 0.17, "wavenumbers_cm-1": "34i 59 66 74 92 95 110 126 128 136 142 163 168 170 179 216 223 231 239 248 248 261 281 302 305 363 382 436 453 464 479 494 496 550 566 601 626 665 748 841 843 884 903 937 957 977 985 987 991 995 1001 1010 1034 1099 1146 1175 1210 1259 1284 1313 1334 1339 1341 1342 1387 1391 1394 1401 1412 1414 1416 1418 1427 1459 1495 2908 2913 2925 2926 2969 2982 2983 2987 2997 3014 3021 3024 3051 3052 3052", "structure_Å": "Ir1 0.00 0.00 2.02; C2 1.74 -3.64 3.51; H3 2.45 -4.19 2.88; H4 2.18 -3.55 4.52; H5 0.79 -4.18 3.58; C6 1.52 -2.26 2.97; O7 0.38 -1.74 3.12; C8 2.68 -1.51 2.42; H9 3.62 -2.04 2.62; C10 2.71 -0.15 2.96; C11 3.97 0.40 3.55; H12 3.92 1.50 3.61; H13 4.83 0.09 2.94; H14 4.10 -0.01 4.56; O15 1.66 0.57 3.05; C16 -3.58 3.90 3.04; H17 -2.96 4.81 2.96; H18 -4.58 4.12 2.66; H19 -3.64 3.61 4.11; C20 -2.92 2.76 2.27; O21 -1.67 2.58 2.87; C22 -3.84 1.55 2.20; H23 -4.83 1.84 2.59; C24 -3.71 0.11 2.26; C25 -4.80 -0.63 3.01; H26 -4.92 -1.65 2.62; H27 -4.47 -0.71 4.07; H28 -5.76 -0.10 2.98; O29 -2.60 -0.65 2.09; H30 -1.20 1.84 2.40; Ir(s) -1.33 0.93 0.01; Ir(s) -0.06 -1.51 -0.02; Ir(s) 1.33 0.94 0.01; Ir(s) 2.69 -1.48 0.16; Ir(s) -2.78 3.25 0.14; Ir(s) -4.19 0.91 0.14; Ir(s) -2.78 -1.45 0.07"}}, "notes": ["Whatever has over nine atoms other than H is in a wider cell than the rest. Each energy is taken against its own cell's clean slab."], "run_times": ["a search for a fragment's poses with the learned potential PET-MAD (179 atoms): 831 s on 16 vCPUs (AMD EPYC).", "a search for a step's saddles with the learned potential PET-MAD, 2 runs (180 atoms): 3,563 to 8,023 s each on 16 vCPUs (AMD EPYC).", "rev-vdW-DF2 search for a saddle and its ends in our DFT code, with the learned potential PET-MAD choosing the steps (180 atoms): 1,737 s on 16 vCPUs (AMD EPYC).", "rev-vdW-DF2 relaxation of a slab in our DFT code (150 atoms): 177 s on 16 vCPUs (AMD EPYC).", "a run of our DFT code that needed more memory, 2 runs (150 to 180 atoms): 260 to 424 s each on 16 vCPUs (AMD EPYC).", "rev-vdW-DF2 single point on a slab in our DFT code, with a search for lower electronic states, 2 runs (150 to 180 atoms): 738 to 962 s each on 32 vCPUs (AMD EPYC).", "r²SCAN+rVV10 single point on a slab in our DFT code, with a search for lower electronic states, 2 runs (150 to 180 atoms): 475 to 1,058 s each on 16 vCPUs (AMD EPYC).", "optB88-vdW single point on a slab in our DFT code, with a search for lower electronic states, 2 runs (150 to 180 atoms): 189 to 259 s each on 16 vCPUs (AMD EPYC).", "RPBE single point on a slab in our DFT code, with a search for lower electronic states, 2 runs (150 to 180 atoms): 123 to 259 s each on 16 vCPUs (AMD EPYC).", "rev-vdW-DF2 single point on a slab in our DFT code, with a search for lower electronic states (150 atoms): 111 s on 16 vCPUs (AMD EPYC).", "searches for saddles and their ends with a learned potential, and not DFT (180 atoms): 42 s on one shared H100.", "rev-vdW-DF2 force constants of an adsorbate by finite differences in our DFT code, 5 runs (180 atoms): 2,245 to 2,930 s each on 16 vCPUs (AMD EPYC)."]}